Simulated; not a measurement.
{"formula": "CaSe", "space_group": "Fm-3m", "property": "the elastic constants, and the bulk, shear and Young's moduli, in a hybrid", "method": {"name": "small strains in a hybrid, starting from the crystal as relaxed in HSEsol", "program": "dft", "run_in": "HSEsol", "as_run": ["The DFT code strained the relaxed crystal in HSEsol. Its stresses are corrected for a coarse k-mesh by runs of r²SCAN."], "in_general": "The crystal is strained slightly along each independent direction, in the hybrid that relaxed it and its own magnetic order. Each cell's atoms are relaxed on a coarse k-mesh, and r²SCAN's change of stress on a fine one corrects for that, except in a magnetic or correlated insulator, or where a strain nearly closes r²SCAN's gap. The moduli are Hill's means at 0 K. The DFT code relaxes the crystal and each strained cell's atoms, and gives the stresses. Our own scripts combine them and fit the constants."}, "notes": ["The DFT code strained the relaxed crystal in HSEsol. Its stresses are corrected for a coarse k-mesh by runs of r²SCAN."], "structure": {"cell": {"a": 5.882}, "sites": [["Ca", "4a", 0, 0, 0], ["Se", "4b", 0.5, 0.5, 0.5]], "relaxed_in": "HSEsol", "starting_structure": "a measured one from the Crystallography Open Database"}, "values": {"bulk_modulus_in_GPa": 54, "shear_modulus_in_GPa": 37, "Young's_modulus_in_GPa": 89}, "notes_on_the_results": {"notes": ["Elastic constants in GPa (atoms relaxed under strains of about 1%): C₁₁ = 121, C₁₂ = 19.8, C₄₄ = 29.4.", "A polycrystal, by Hill's mean: bulk modulus 53.6 GPa, shear modulus 36.6 GPa, Young's modulus 89.5 GPa, Poisson's ratio 0.22.", "Held at the hybrid's lattice and not its own, and with its atoms relaxed, r²SCAN gives a bulk modulus of 58.0 GPa and a shear modulus of 38.4 GPa."]}, "run_times": {"this_calculation": ["r²SCAN relaxation in a fixed cell for the elastic constants, 3 runs (2 atoms, 7×7×7 k-mesh, 1 step): 1 to 2 s each on 4 vCPUs (AMD EPYC), summing to 5 s.", "HSEsol relaxation in a fixed cell for the elastic constants, 2 runs (2 atoms, 5×5×5 k-mesh, 1 step): 8 s each on 16 vCPUs (AMD EPYC).", "r²SCAN single point for the elastic constants, 4 runs (2 atoms): from 1 s (5×5×5 k-mesh) to 1 s (7×7×7 k-mesh) on 4 vCPUs (AMD EPYC), summing to 4 s.", "Together these used 4.9 vCPU-minutes."]}}